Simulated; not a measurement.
{"formula": "AgTiF5", "space_group": "Immm", "property": "large polarons", "method": {"name": "r²SCAN, by Fröhlich's model and Feynman's solution of it, from the band masses, the Born charges and the vibrations at Γ", "program": "dft", "known_error": "In our tests on six simple semiconductors and halides, the electrons' coupling lay within 20% of the value that follows from measurements in five (listed by Devreese, arXiv:cond-mat/0004497) and was half of it in CuCl (whose measured phonon we took from memory), and holes, edges of d or f bands and compounds of Pb, Bi or Po weren't tested."}, "notes": ["Masses are in electron masses, at the polar phonons' energy from each band edge, and α is the Fröhlich coupling. The model leaves out short-range forces, which can trap a carrier whatever its α.", "Here k is in the reciprocal vectors of the cell that is given.", "The remaining notes are on the crystal's structure and ground state.", "r²SCAN puts Cu's and Ag's filled d levels too high, so such a compound's gap is typically 1 to 2 eV too narrow, and can close."], "caution": "Some of these results are doubtful; see the notes after them.", "values": {"electron_frohlich_coupling": null, "electron_polaron_binding_meV": null, "electron_polaron_mass_m_e": null, "hole_frohlich_coupling": null, "hole_polaron_binding_meV": null, "hole_polaron_mass_m_e": null, "mean_longitudinal_polar_phonon_meV": null}, "structure": {"cell": {"a": 3.897, "b": 6.775, "c": 8.36}, "sites": [["Ag", "2a", 0, 0, 0], ["Ti", "2c", 0.5, 0.5, 0], ["F", "2d", 0.5, 0, 0.5], ["F", "4h", 0, 0.274, 0.5], ["F", "4i", 0, 0, 0.281]], "relaxed_in": "r²SCAN", "starting_structure": "a calculated one from the Alexandria database"}, "ground_state": {"method": "r²SCAN", "program": "dft", "energy_above_hull_meV_per_atom": 5, "magnetic_order": "none"}, "notes_on_the_results": {"notes": ["A vibration at Γ is too near zero to tell whether the crystal would distort. It lies at 23i cm⁻¹, and its kinetic energy is 100% F.", "ε∞ is 2.85. What follows is for the undistorted crystal, and leaves out any vibration that stays imaginary with the long wave's own field. By the others, 1/ε∞ − 1/ε₀, as a mean over directions, is 0.278. The longitudinal polar modes that screen most lie between 14 and 90 meV. One mean stands for them only roughly. Of all this, only ε∞ counts as a value.", "Electrons, at the zone-boundary point k = (0, 0.5, 0.5): the conductivity mass is 2.7, and α uses ⟨√m⟩² = 3.9. Summed over the polar modes, α is 10.61, and with a mean phonon of 39 meV the length √(ħ/2mω) is 5.0 Å. The polaron is bound by 574 meV, and its mass is 2200. With the band's anisotropy, the coupling is taken to add to the polaron's mass as α = 15.08 would in a round band. By direction and band, the masses run from about 1.7 to 98 or more, so one mass stands for them only roughly. The polaron's binding and mass are unsure, since so strongly coupled a carrier may well trap itself and hop, which a large polaron's model doesn't describe. None of these numbers for the electrons counts as a value, since the crystal may distort.", "Holes, at the zone-boundary point k = (0.5, 0, 0.5): the conductivity mass is 2.3, and α uses ⟨√m⟩² = 3.1. Summed over the polar modes, α is 10.14, and with a mean phonon of 39 meV the length √(ħ/2mω) is 5.6 Å. The polaron is bound by 534 meV, and its mass is 1100. With the band's anisotropy, the coupling is taken to add to the polaron's mass as α = 13.35 would in a round band. By direction and band, the masses run from about 1.0 to 8.8 or more, so one mass stands for them only roughly. The polaron's binding and mass are unsure, since so strongly coupled a carrier may well trap itself and hop, which a large polaron's model doesn't describe. Another valley at the zone-boundary point k = (0, 0.5, 0.5), 0.07 eV further from the gap, is left out. None of these numbers for the holes counts as a value, since the crystal may distort."]}, "run_times": {"this_property": ["r²SCAN DFPT Γ-point phonons, permittivity and Born charges with their ground state (7 atoms, 144 k-points, further k-points of its own for the field's response): 15 s on 16 vCPUs (Intel Xeon).", "r²SCAN single point with band energies, 5 runs (7 atoms, 96 k-points): from 5 s to 8 s (both of those: bands at 22 k-points) on 4 vCPUs, summing to 34 s.", "Together these used 6.3 vCPU-minutes."]}}